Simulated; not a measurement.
{"material": "Pm-3n W(111) on I4/mmm Pt₂Si(101)", "family": "joints between two conductors", "design": {"substrate": "Pt2Si", "film": "W Pm-3n", "fit": 1}, "method": "One abrupt interface between two stoichiometric slabs in vacuum, at 0 K, with the film strained to the substrate. Indices are on the axes of each space group's standard setting. Each crystal was relaxed beforehand in r²SCAN+rVV10 in VASP. The learned potential PET-MAD ranked its faces and endings, and with D3 chose the arrangement, and but for magnetic metals and some other magnets set the film's thinning and inner displacements and each slab's far face, which DFT holds as they are. r²SCAN+rVV10 in our DFT code (PAW, 480 eV, dipole correction) relaxed up to 6 Å on each side of the interface, and the same atoms of each slab alone, for up to three pairs of endings. The values are those of the pair with the highest work of separation less the cost of its two cuts, which is the potential's less what the bare slabs gain in DFT.", "check_against_measurements": {"summary": "The works were compared with published values for 30 pairs. The 6 pairs of solid elements, whose values rest on estimated surface energies, were 0.27 J/m² off (root mean square), but the 24 of a metal on a carbide, nitride or boride, mostly measured as liquid drops and then raised by 28% (the median by which the solid metals' calculated surface energies exceed their liquids' measured surface tensions), were 1.3 J/m² too high on average, and their differences hardly beat predicting none (1.15 against 1.26 J/m²). The work functions of 41 faces, nearly all of elements, were 0.31 eV off, and 0.11 eV too low on average. Works between other compounds, and the distance, are unchecked. About a fifth of the library was added after this comparison: most of its magnets, ordered alloys and semimetals, every crystal of over 24 atoms, and those with Pr, Nd or a noble gas.", "properties": {"work of separation": {"bar": "missed, with an error in a change of 1.18 J/m², against a bar of 0.45 and 1.44 for predicting no change", "least_change_taken_as_resolved": "1.45 J/m²"}, "contact potential": {"bar": "missed, with an error in a change of 0.41 eV, against a bar of 0.30 and 0.82 for predicting no change", "least_change_taken_as_resolved": "0.45 eV"}}}, "warnings": ["Nothing tests how far the two crystals would react in time, or whether this interface could be grown. Other faces, endings or oxygen contents can give very different values."], "substrate": {"formula": "Pt2Si", "space_group": "I4/mmm", "lattice_lengths_A": [3.938, 3.938, 5.954], "face": "(101)", "cells_in_the_ending": 1, "outer_planes_before_relaxing": "Pt, Si at 0.8 Å, Pt at 1.6 Å", "on_the_relaxed_bare_face": "each element's outermost atom lies at a depth of 0.0 Å for Pt and 0.5 Å for Si", "bare_work_function_eV": 5.04}, "film": {"formula": "W", "space_group": "Pm-3n", "lattice_lengths_A": [5.037, 5.037, 5.037], "face": "(111)", "cells_in_the_ending": 1, "outer_planes_before_relaxing": "W₃, W at 0.7 Å, W₃ at 1.5 Å, W at 2.2 Å", "note": "The lattice lengths are the unstrained crystal's, and the bare levels the strained film's.", "bare_work_function_eV": 4.55}, "fit": "1 cell of W(111) on 3 of Pt₂Si(101), with [01-1] along [1-3-1], in 42.2 Å² and 68 atoms; the film is strained by +0.2% and −4.2% in the plane and +2.0% along its normal", "values": {"work_of_separation_J_per_m2": 4.81, "shortest_distance_across_A": 2.66, "contact_potential_eV": -0.49}, "standard_errors": {"work_of_separation_J_per_m2": 0.06, "contact_potential_eV": 0.05, "shortest_distance_across_A": 0.03}, "definitions": {"work_of_separation_J_per_m2": "The energy to part the interface into two relaxed slabs, with the film still strained.", "shortest_distance_across_A": "The shortest distance between an atom of the substrate and one of the film.", "contact_potential_eV": "The film's work function less the substrate's, on the bare faces that join.", "standard_errors": "Rough allowances for tied endings, a field in a slab, charge in r²SCAN's bands or a semimetal's gap on the k-mesh. They aren't statistical, and leave out the method's own error."}, "search": ["the learned potential PET-MAD, with D3's dispersion, relaxed 32 placings of 2 pairs of endings, and has a work of separation of 5.19 J/m² for this one", "Pt₂Si ends, before relaxing and in one cell of its face, in Pt, Si at 0.8 Å, Pt at 1.6 Å", "W ends, before relaxing and in one cell of its face, in W₃, W at 0.7 Å, W₃ at 1.5 Å, W at 2.2 Å"], "other_endings": ["in the same DFT with W ending in W, W₃ at 0.7 Å, W at 1.5 Å, W₃ at 2.2 Å, which ranks 0.12 J/m² behind: contact potential −0.59 eV and work of separation 4.69 J/m², with a bare work function of 4.45 eV for W and W–Si nearest across (its joined cell's furthest atom, of Pt, moved 0.78 Å)", "another pair of endings ties with the first, in this ranking or in the potential's alone, so its values could have come first"], "bonding": "shortest distance across 2.66 Å (W–Pt, the film's atom first); contacts within 1.17 times their covalent radii and 0.7 Å of both atoms' shortest: W–Pt 42.7 per nm² at 2.66–3.14 Å, W–Si 9.5 per nm² at 2.70–2.89 Å", "structure": {"cell_A": [[5.907, 3.569, 0.0], [-5.907, 3.569, 0.0], [0.0, 0.0, 38.4]], "symbols": "Pt Si Pt Pt Si Pt Pt Si Pt Pt Si Pt Pt Si Pt Pt Si Pt Pt Si Pt Pt Si Pt Pt Si Pt Pt Si Pt Pt Si Pt Pt Si Pt W W W W W W W W W W W W W W W W W W W W W W W W W W W W W W W W", "substrate_atoms": 36, "positions_from_the_learned_potential_A": [[-0.0, 5.16, 7.52], [1.97, 3.95, 8.0], [-3.94, 2.79, 8.96], [1.97, 3.99, 10.53], [-3.94, 2.77, 11.36], [-0.0, 5.12, 12.17], [-3.94, 2.64, 13.81], [-0.01, 5.01, 14.63], [1.98, 3.79, 15.38], [0.02, 5.05, 17.08], [-1.99, 3.73, 17.84], [-3.64, 2.29, 18.82], [1.97, 1.59, 7.52], [-1.97, 3.95, 8.0], [3.94, 2.79, 8.96], [-1.97, 3.99, 10.53], [3.94, 2.77, 11.36], [1.97, 1.55, 12.17], [3.94, 2.64, 13.81], [1.96, 1.42, 14.64], [-1.98, 3.78, 15.44], [1.82, 1.34, 17.08], [-0.0, 0.11, 18.07], [3.57, 2.33, 18.86], [-1.97, 1.59, 7.52], [-0.0, 0.38, 8.0], [-0.0, 2.79, 8.96], [-0.0, 0.42, 10.53], [-0.0, 2.77, 11.36], [-1.97, 1.55, 12.17], [-0.0, 2.64, 13.81], [-1.95, 1.43, 14.63], [-0.0, 0.18, 15.43], [-1.84, 1.31, 17.08], [2.02, 3.74, 17.77], [0.06, 2.94, 18.81], [0.12, 0.13, 30.88], [0.68, 3.03, 30.32], [2.3, 5.42, 30.37], [3.42, 2.69, 30.36], [-1.85, 3.72, 29.72], [1.54, 1.04, 28.98], [0.17, 5.52, 29.0], [-1.41, 0.97, 28.97], [2.05, 3.69, 28.14], [-3.36, 2.83, 27.45], [-1.86, 5.49, 27.47], [-0.43, 2.8, 27.47], [0.08, 0.13, 26.72], [3.52, 4.59, 26.0], [2.05, 1.9, 25.99], [0.55, 4.59, 25.98], [-1.91, 3.7, 25.24], [4.48, 2.81, 24.49], [0.06, 1.92, 24.5], [-4.37, 2.81, 24.5], [2.02, 3.7, 23.76], [-0.47, 4.57, 23.03], [-1.93, 1.91, 23.01], [-3.4, 4.57, 23.0], [0.03, 0.13, 22.3], [0.54, 2.81, 21.56], [1.97, 5.47, 21.56], [3.47, 2.84, 21.57], [-1.96, 3.68, 20.66], [1.48, 0.94, 20.13], [-0.08, 5.46, 20.14], [-1.42, 1.09, 20.1]], "relaxed_positions_A": [[-0.0, 5.16, 7.52], [1.97, 3.95, 8.0], [-3.94, 2.79, 8.96], [1.97, 3.99, 10.53], [-3.94, 2.77, 11.36], [0.0, 5.12, 12.17], [-3.94, 2.64, 13.81], [-0.02, 4.99, 14.64], [1.99, 3.79, 15.38], [0.05, 5.05, 17.12], [-2.0, 3.75, 17.88], [-3.6, 2.22, 18.91], [1.97, 1.59, 7.52], [-1.97, 3.95, 8.0], [3.94, 2.79, 8.96], [-1.97, 3.99, 10.53], [3.94, 2.77, 11.36], [1.97, 1.55, 12.17], [3.94, 2.64, 13.81], [1.97, 1.42, 14.65], [-1.99, 3.8, 15.47], [1.78, 1.32, 17.12], [-0.03, 0.07, 18.06], [3.42, 2.28, 18.99], [-1.97, 1.59, 7.52], [-0.0, 0.38, 8.0], [-0.0, 2.79, 8.96], [-0.0, 0.42, 10.53], [-0.0, 2.77, 11.36], [-1.97, 1.55, 12.17], [0.0, 2.64, 13.81], [-1.95, 1.44, 14.64], [-0.01, 0.18, 15.42], [-1.8, 1.34, 17.12], [2.05, 3.74, 17.73], [0.07, 2.96, 18.88], [0.11, 0.11, 30.98], [0.68, 3.0, 30.42], [2.3, 5.4, 30.47], [3.42, 2.66, 30.45], [-1.85, 3.7, 29.81], [1.54, 1.02, 29.08], [0.17, 5.5, 29.09], [-1.41, 0.94, 29.07], [2.05, 3.67, 28.24], [-3.36, 2.81, 27.55], [-1.86, 5.46, 27.57], [-0.43, 2.78, 27.57], [0.07, 0.11, 26.81], [3.51, 4.56, 26.09], [2.04, 1.87, 26.09], [0.55, 4.56, 26.08], [-1.92, 3.67, 25.33], [4.48, 2.78, 24.59], [0.04, 1.89, 24.6], [-4.38, 2.78, 24.6], [2.0, 3.67, 23.85], [-0.48, 4.55, 23.09], [-1.95, 1.89, 23.08], [-3.42, 4.55, 23.08], [0.01, 0.09, 22.39], [0.52, 2.78, 21.62], [1.95, 5.43, 21.63], [3.45, 2.81, 21.65], [-1.97, 3.64, 20.76], [1.44, 0.88, 20.21], [-0.12, 5.49, 20.17], [-1.41, 1.04, 20.17]], "largest_force_eV_per_A": 0.054}, "run_times": ["structure search with the learned potential PET-MAD and D3 (68 atoms): 151 s on 16 vCPUs (AMD EPYC).", "r²SCAN+rVV10 relaxation of a slab in our DFT code, 5 runs (32 to 68 atoms): 41 to 358 s each on 16 vCPUs (AMD EPYC).", "r²SCAN+rVV10 single point of a slab in our DFT code, 5 runs (32 to 68 atoms): 34 to 203 s each on 16 vCPUs (AMD EPYC)."]}